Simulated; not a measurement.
{"formula": "KCaPSe4", "space_group": "P2_1/m", "property": "Bader charges", "method": {"name": "r²SCAN+rVV10, with Bader's analysis of the density", "program": "our DFT code", "known_error": "In our tests on over 100 crystals, our DFT code's and VASP's mean charges of an element differed by 0.01 e in the median, and by about 0.3 e at most, in perchlorates, where our DFT code's match a calculation with all the electrons."}, "notes": ["A Bader charge is not an oxidation state: in a salt it's usually smaller, and in an alloy it also counts how the atoms share the space.", "Our own script averages the atoms' charges, and gives any maximum of the density on a bond between two like atoms of a non-metal or metalloid to those atoms.", "The remaining notes are on the crystal's structure and ground state.", "The gap in r²SCAN+rVV10 is typically 20 to 30% too narrow, by our tests."], "values": {"mean_charges_e": {"K": 0.84, "Ca": 1.52, "P": 0.55, "Se": -0.73}, "mean_basin_volumes_Å3": {"K": 21.9, "Ca": 14.3, "P": 14.3, "Se": 36.0}}, "structure": {"cell": {"a": 6.74, "b": 6.91, "c": 8.762, "beta": 107.46}, "sites": [["K", "2e", 0.2602, 0.25, 0.0642], ["Ca", "2e", 0.2359, 0.25, 0.5528], ["P", "2e", 0.7912, 0.25, 0.6844], ["Se", "2e", 0.5979, 0.25, 0.8463], ["Se", "2e", 0.6028, 0.25, 0.4313], ["Se", "4f", 0.0025, 0.5017, 0.7288]], "relaxed_in": "r²SCAN+rVV10", "starting_structure": "a calculated one from the Alexandria database"}, "ground_state": {"method": "r²SCAN+rVV10", "program": "our DFT code", "energy_above_hull_meV_per_atom": 3, "magnetic_order": "none"}, "run_times": {"this_property": ["Our DFT code, r²SCAN+rVV10 single point with Bader charges (14 atoms, 96 k-points): 19 s on 16 vCPUs (Intel Xeon)."]}}